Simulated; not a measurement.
{"formula": "CdIn2GeAs4", "space_group": "I-42m", "property": "surface energy and band edges", "of": {"face": "(0 0 1)", "terminations": ["CdGe, with 2 As at 1.39 Å beneath it as cut", "2 As, with 2 In at 1.53 Å beneath it as cut"]}, "method": {"name": "r²SCAN+rVV10 on a slab", "program": "dft"}, "notes": ["The cut breaks 5.5 Cd–As (2.65 Å) and 5.5 Ge–As (2.44 Å) bonds per nm², for the two new faces together.", "The slab's two sides differ, so its energy and stress are their means, and any pair of numbers is in the order of the terminations.", "The slab is bare and stoichiometric. A learned potential (PET-OMat) chose its cut."], "caution": "Some of these results are doubtful; see the notes after them.", "structure": {"cell": {"a": 6.024, "c": 11.69}, "sites": [["Cd", "2a", 0, 0, 0], ["In", "4d", 0, 0.5, 0.25], ["Ge", "2b", 0, 0, 0.5], ["As", "8i", 0.235, 0.235, 0.3811]], "relaxed_in": "r²SCAN+rVV10", "starting_structure": "a calculated one from the Alexandria database", "slab": {"atoms": 64, "thickness_A": 23.4, "surface_cell": {"a": 8.52, "b": 8.52, "gamma": 90.0}}}, "values": {"mean_surface_energy_J_per_m2": null, "ionisation_energy_eV": null, "electron_affinity_eV": null}, "ground_state": {"method": "r²SCAN+rVV10", "program": "dft", "energy_above_hull_meV_per_atom": 6, "magnetic_order": "none"}, "notes_on_the_results": {"notes": ["As cut, the slab seems to have an electric field inside, from a polar cut or from charge that passes between its sides, and it wasn't relaxed. Another termination of this face needn't have one. Such a field tilts a slab's levels, and makes its energy depend on its thickness. So its figures are unreliable, and none is given as a value.", "The remaining notes are on the crystal's structure and ground state.", "In r²SCAN+rVV10, a gap as narrow as this crystal's is often half the real one, or less."], "on_the_method": {"known_error": "None applies, since it gives no value."}}, "run_times": {"this_property": ["The learned potential PET-OMat, first guess at the structure, which DFT may not use (8 atoms): 8 s on 4 vCPUs (AMD EPYC).", "The learned potential PET-OMat, screening and relaxations of candidate slabs, 3 runs (at most 128 atoms): from 69 s (1 face) to 5.8 min (13 faces) on 16 vCPUs, summing to 8.2 min.", "r²SCAN+rVV10 single point, 16 runs: from 20 s (16 atoms, 96 k-points) to 4.5 min (32 atoms, 72 k-points, cell with vacuum) on 16 vCPUs (Intel Xeon), summing to 24 min.", "r²SCAN+rVV10 single point, 5 runs: from 23 s (24 atoms, 9 k-points, cell with vacuum) to 68 s (16 atoms, 105 k-points) on 4 vCPUs (Intel Xeon), summing to 3.2 min.", "r²SCAN+rVV10 single point (8 atoms, 128 k-points): 10 s on 4 vCPUs (AMD EPYC).", "r²SCAN+rVV10 single point (24 atoms, 16 k-points, cell with vacuum): 23 s on 16 vCPUs (AMD EPYC).", "r²SCAN+rVV10 relaxation in a fixed cell (24 atoms, 16 k-points, cell with vacuum, 5 steps): 3.3 min on 4 vCPUs (Intel Xeon Platinum 8375C).", "r²SCAN+rVV10 relaxation in a fixed cell, 5 runs (cell with vacuum): from 57 s (32 atoms, 16 k-points, 2 steps) to 2.9 min (48 atoms, 8 k-points, 6 steps) on 16 vCPUs (Intel Xeon), summing to 9.1 min.", "r²SCAN+rVV10 single point with band energies, 3 runs (cell with vacuum): from 36 s (32 atoms, 25 k-points, bands at 16 k-points) to 5.0 min (64 atoms, 15 k-points, bands at 14 k-points) on 16 vCPUs (Intel Xeon), summing to 7.4 min.", "r²SCAN+rVV10 single point with band energies, 2 runs (8 atoms, bands at 1 k-point): 11 s (75 k-points) and 13 s (5×5×5 k-mesh) on 4 vCPUs (Intel Xeon).", "HSE06 single point (8 atoms, 75 k-points): 18 s on 16 vCPUs (AMD EPYC).", "HSE06 single point with band energies (8 atoms, 75 k-points, bands at 3 k-points): 41 s on 16 vCPUs (Intel Xeon).", "HSE06 single point, 3 runs (cell with vacuum): from 96 s (24 atoms, 9 k-points) to 11 min (48 atoms, 6 k-points) on 16 vCPUs (Intel Xeon), summing to 15 min.", "Together these used 18 vCPU-hours.", "These runs were for 5 cuts of its faces together."]}}